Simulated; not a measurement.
{"formula": "NiZrSnS3", "space_group": "Cmcm", "property": "band gap", "method": {"name": "HSE06, without phonons or spin–orbit coupling, but for the values that name the coupling", "program": "dft", "known_error": "In our tests on eight compounds of Cr, Fe, Co or Ni without moments, HSE06's gap was always wider than the measured one, by 0.5 to 2.3 eV, about as much as it lay above plain r²SCAN's."}, "notes": ["The change that spin–orbit coupling makes to the gap is from HSE06 made self-consistent with it.", "Coordinates of k are in the reciprocal axes of the conventional cell."], "caution": "Some of these results are doubtful; see the notes after them.", "structure": {"cell": {"a": 3.625, "b": 13.242, "c": 9.728}, "sites": [["Ni", "4c", 0, 0.4406, 0.25], ["Zr", "4a", 0, 0, 0], ["Sn", "4c", 0, 0.7859, 0.25], ["S", "4c", 0, 0.0559, 0.25], ["S", "8f", 0, 0.3641, 0.0425]], "relaxed_in": "r²SCAN+rVV10", "starting_structure": "a calculated one from the Alexandria database"}, "values": {"band_gap_eV": 0.31, "gap_type": "indirect, but nearly direct", "valence_top_at": "Γ", "conduction_bottom_at": "zone-boundary point k = (0, 1, 0)", "least_direct_gap_eV": 0.32, "least_direct_gap_at": "Γ", "band_gap_with_spin_orbit_eV": 0.31, "least_direct_gap_with_spin_orbit_eV": 0.32}, "ground_state": {"method": "r²SCAN+rVV10", "program": "dft", "energy_above_hull_meV_per_atom": 75, "band_gap_eV": 0.0, "band_gap_with_spin_orbit_eV": 0.0, "magnetic_order": "none"}, "notes_on_the_results": {"notes": ["In so narrow a gap the coupling may have inverted the bands, which this calculation doesn't check.", "The remaining notes are on the crystal's structure and ground state.", "The ground state's bands, in r²SCAN+rVV10, touch or overlap only slightly, and that functional can close a real gap."]}, "run_times": {"this_property": ["HSE06 single point with band energies, 8 runs (12 atoms): from 20 s (24 k-points, bands at 5 k-points) to 36 s (80 k-points, bands at 4 k-points) on 16 vCPUs (AMD EPYC), summing to 3.5 min.", "HSE06 single point, 3 runs (12 atoms): from 12 s (24 k-points) to 17 s (48 k-points) on 16 vCPUs (AMD EPYC), summing to 45 s.", "HSE06+SOC single point (12 atoms, 48 k-points): 2.5 min on 16 vCPUs (AMD EPYC).", "HSE06+SOC single point with band energies, 2 runs (12 atoms, 48 k-points, bands at 4 k-points): 2.0 to 2.1 min each on 32 vCPUs (AMD EPYC).", "Together these used 4.0 vCPU-hours."]}}